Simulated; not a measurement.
{"formula": "Li8Nb2O9", "space_group": "P-1", "property": "point defect", "of": {"defect": "Ti on Nb's site", "site": ["Nb", "2i", 0.1413, 0.1245, 0.8565]}, "method": {"name": "r²SCAN supercell at one k-point, searched from several starting structures in PBEsol, relaxed in VASP, given its energies by single points in our DFT code, corrected for its size, and set against HSE06's band edges", "program": "VASP 6.6.1 for the supercells' structures, with our DFT code for their energies, our DFT code for the band edges and the permittivity, and pydefect 0.10.1 for the correction", "known_error": "Twenty-four acceptors' levels were 0.26 eV from measured ones on average, and mostly too deep; formation energies were 0.5 eV off for Schottky and Frenkel pairs, nearly all in halides, and a like calculation of neutral oxygen vacancies was 0.8 eV off. All those tests but the oxygen vacancies' had VASP's energies for the supercells, and not our DFT code's. The cells weren't relaxed again in our DFT code, which would usually change the energies only slightly. A capture's relaxation and emission peak are more sensitive to that."}, "notes": ["Where Ti has a partly filled d or f shell, its levels are less sure, since r²SCAN misplaces such a shell.", "The remaining notes are on the crystal's structure and ground state.", "In a wide-gap oxide of Ti, V, Nb, Ta, Mo or W, the gap in r²SCAN is typically 0 to 15% below the measured edge of absorption, by our tests."], "structure": {"cell": {"a": 5.845, "b": 8.763, "c": 15.144, "alpha": 87.15, "beta": 79.16, "gamma": 70.65}, "sites": [["Li", "2i", 0.0216, 0.1257, 0.0429], ["Li", "2i", 0.0672, 0.6216, 0.462], ["Li", "2i", 0.0913, 0.8776, 0.7368], ["Li", "2i", 0.0957, 0.4083, 0.1429], ["Li", "2i", 0.1705, 0.6239, 0.2383], ["Li", "2i", 0.1751, 0.8702, 0.5372], ["Li", "2i", 0.2056, 0.3732, 0.9605], ["Li", "2i", 0.2445, 0.909, 0.3459], ["Li", "2i", 0.2856, 0.6274, 0.0498], ["Li", "2i", 0.2897, 0.3758, 0.7625], ["Li", "2i", 0.3297, 0.1289, 0.4456], ["Li", "2i", 0.3684, 0.8394, 0.1599], ["Li", "2i", 0.416, 0.3789, 0.5235], ["Li", "2i", 0.4395, 0.8771, 0.9781], ["Li", "2i", 0.4496, 0.1246, 0.261], ["Li", "2i", 0.4741, 0.6589, 0.6483], ["Nb", "2i", 0.0065, 0.3735, 0.3498], ["Nb", "2i", 0.1413, 0.1245, 0.8565], ["Nb", "2i", 0.2426, 0.1274, 0.6385], ["Nb", "2i", 0.3924, 0.6237, 0.8553], ["O", "2i", 0.0229, 0.3555, 0.8567], ["O", "2i", 0.0367, 0.1369, 0.5546], ["O", "2i", 0.0422, 0.8739, 0.2523], ["O", "2i", 0.1005, 0.6342, 0.9404], ["O", "2i", 0.1034, 0.3764, 0.6574], ["O", "2i", 0.1302, 0.1431, 0.3436], ["O", "2i", 0.1462, 0.8877, 0.0629], ["O", "2i", 0.193, 0.6235, 0.7494], ["O", "2i", 0.2053, 0.3842, 0.4365], ["O", "2i", 0.2638, 0.8731, 0.8429], ["O", "2i", 0.2775, 0.6142, 0.5593], ["O", "2i", 0.3094, 0.3725, 0.2471], ["O", "2i", 0.3401, 0.113, 0.9437], ["O", "2i", 0.359, 0.8961, 0.643], ["O", "2i", 0.4217, 0.364, 0.0563], ["O", "2i", 0.4238, 0.1251, 0.7506], ["O", "2i", 0.4747, 0.8575, 0.441], ["O", "2i", 0.4882, 0.6059, 0.1558]], "relaxed_in": "r²SCAN", "starting_structure": "a calculated one from the Materials Project"}, "values": {"host_band_gap_eV": 4.94, "stable_charges": [1, -1], "further_charges_may_be_stable": true, "transition_levels": [{"charges": "+1/-1", "above_valence_band_eV": 1.16, "below_conduction_band_eV": 3.78}], "formation_energy_with_fermi_level_at_valence_band_top_eV": {"+3": null, "+2": null, "+1": null, "0": 1.34, "-1": 2.4}, "formation_energy_with_fermi_level_in_mid_gap_eV": -0.07, "growth_for_these_energies": {"favours_the_defect": "most", "chemical_potentials_from_elements_at_0_K_eV": {"Ti": -8.98, "Nb": -9.29}, "in_equilibrium_with": ["O₂ gas at 1000 K and 1 bar", "solid Li₄TiO₄ from the Materials Project"]}, "capture_of_a_carrier": {"charge_before": 0, "captures": "electron", "zero_phonon_line_eV": 3.88, "relaxation_energy_eV": null, "mean_phonon_energy_meV": null, "huang_rhys_factor": null, "classical_barrier_to_nonradiative_capture_eV": null, "emission_peak_if_radiative_eV": null, "emission_width_at_300_K_eV": null}}, "ground_state": {"method": "r²SCAN", "program": "our DFT code", "energy_above_hull_meV_per_atom": 0, "magnetic_order": "none"}, "notes_on_the_results": {"notes": ["Charges from +3 to −1 were calculated, in a supercell of 152 atoms whose images lie 8.8 Å apart. There, at one mean-value k-point, away from Γ, VASP relaxed 18 defect structures with PBEsol, and then, with r²SCAN, the best at each charge that the defect held. A relaxation stops, often at its first step in the second functional, once it is predicted to gain under 4 meV more in the first or 8 meV in the second, and that gain is counted. One that runs out of steps may have up to 50 meV left. The size correction (after Kumagai and Oba) uses a static permittivity of 18 to 21 by axis. Of three sites it is on the one that is lowest at a charge of −1, by 0.07 and 0.12 eV in PBEsol. Its other charges were started only there, and on another site its levels may differ. Of the four sites that Nb has, only three were calculated.", "Aligned by the mean electrostatic potential, HSE06's valence-band top lies 0.77 eV below r²SCAN's, and its conduction-band bottom 0.33 eV above r²SCAN's, whose gap is 3.84 eV with the supercell's settings. Unless it is said below, a deep level stays put while those edges move, so its depth changes by that edge's shift.", "The formation energies and levels are from single points in our DFT code with r²SCAN, at the same k-point, on the structures that VASP relaxed: the perfect cell's and the defect's at charges of +3, +2, +1, 0 and −1. The elements' energies are our DFT code's too, as the chemical potentials are. The structures, the spins, the orbitals that decide which states count and the relaxation that follows a capture are VASP's. So are r²SCAN's own gap and band edges above, and the energy by which the perfect crystal traps a carrier, which therefore compares only roughly with the energies here.", "The level (+1/−1) takes more than one electron at once, but there the charge 0 lies 0.09 eV higher, so near that a negative U isn't shown.", "At a charge of −1, it has 6 O at 1.86 to 2.14 Å, where Nb had 6 O at 1.89 to 2.13 Å. At a charge of +1, it has 6 O at 1.84 to 2.14 Å, where Nb had 6 O at 1.89 to 2.13 Å, and lies 0.4 Å off the site, and one O atom has moved 0.7 Å off its site, and two O have formed a bond of 1.54 Å.", "At a charge of 0 the defect can capture an electron from the conduction-band bottom, which frees 3.88 eV. The energy that the atoms then give to phonons is too sensitive to the small forces that were left on the initial structure, so it isn't given, and nor is what follows from it. Any error in HSE06's gap passes into these energies. This capture is at the level (0/−1), 1.06 eV above the valence-band top and 3.88 eV below the conduction-band bottom. That isn't among the levels above, since the state at a charge of 0 misses being stable by 0.09 eV where it comes nearest. In that state, with one unpaired electron and 74% of the atoms' spin on two O, it has 6 O at 1.85 to 2.10 Å, where Nb had 6 O at 1.89 to 2.13 Å. Transitions within Ti's own d or f shells weren't calculated. The electron is taken from its band's edge, though by this method it first traps itself in this crystal, by 0.41 eV, which would lower the zero-phonon line by as much.", "O₂ is taken as no richer than at 1000 K and 1 bar, and all else is at 0 K. With the Fermi level less than 2.54 eV below the conduction-band bottom its energy is below zero, so it would form until it had pushed the Fermi level back.", "At a charge of +3 and +2, where it isn't stable, the last carriers may be the band's own, which only so small a cell holds near the defect. This Ti has no valence electron left to give once the defect's charge is −1, so at +1 the further holes are on the host's atoms. Only the nearest neighbours are listed, so longer bonds may be left out. In such a compound of Nb, HSE06's gap may be too wide as well as too narrow, and the levels' depths err with it. The edges' error also passes into the formation energies of charged states, and of those with a shallow or localised carrier.", "With two or more holes, this defect may have a lower structure than the search found, since two O atoms can then bond, and not every pair was tried. So the values that this is likeliest to change aren't given, and the others are for the structures that were found."]}, "run_times": {"this_property": ["Our DFT code, r²SCAN single point (76 atoms, 16 k-points): 25 s on 4 vCPUs (Intel Xeon 6975P-C).", "Our DFT code, HSE06 single point with band energies (76 atoms, 12 k-points, bands at 3 k-points): 5.0 min on 32 vCPUs (Intel Xeon).", "Our DFT code, r²SCAN single point with band energies (76 atoms, 30 k-points, bands at 4 k-points): 11 s on 16 vCPUs (AMD EPYC).", "Our DFT code, r²SCAN DFPT Γ-point phonons, permittivity and Born charges with their ground state (76 atoms, 16 k-points, further k-points of its own for the field's response): 13 s on one H100 GPU.", "pydefect, finite-size charge corrections, 21 runs: 2 to 4 s each on 4 vCPUs, summing to 65 s.", "Our DFT code, r²SCAN single point, 6 runs (152 atoms, 1 k-point): from 37 s to 2.9 min (spin-polarised, charged cell) on 4 vCPUs (Intel Xeon), summing to 9.3 min.", "Its runs, timed or not, include those on the perfect crystal, and any on an element, but not those behind its hull of competing phases."]}}